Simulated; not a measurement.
{"formula": "CePuCl5", "space_group": "P2_1/m", "property": "effective masses", "method": {"name": "r²SCAN+rVV10 without spin–orbit coupling or phonons, as the bare bands' conductivity masses, averaged over each edge's carriers at 300 K", "program": "The DFT code and BoltzTraP2 26.3.1", "known_error": "Our tests don't cover masses that fail their checks, or that are from a gap under 0.1 eV."}, "notes": ["Values are capped at 50 mₑ. A heavier mass is only rough, and the interpolation's noise can make it far too light.", "In reality an actinide's 5f bands are much changed by spin–orbit coupling and by correlation, which are left out, so the figures for any edge that is made of them are only a rough guide.", "The remaining notes are on the crystal's structure and ground state.", "r²SCAN leaves the 4f electron of trivalent Ce at the Fermi level, which can make an insulator a metal. A partly filled 4f shell has several states in r²SCAN, and a calculation can end in one that is up to 0.1 eV per atom above the lowest.", "A partly filled 5f shell has several states in r²SCAN, and a calculation can end in one that is up to 0.1 eV per atom above the lowest, with another gap and another ranking of the magnetic orders.", "r²SCAN puts the filled 5f levels of plutonium too high and the empty ones too low, so the real gap may be much wider than r²SCAN's, as it was by 1.5 to 2 eV in our tests of three dioxides.", "r²SCAN+rVV10 can choose the wrong magnetic order, or give one to a crystal that really has none."], "caution": "Some of these results are doubtful; see the notes after them.", "structure": {"cell": {"a": 7.285, "b": 4.087, "c": 12.669, "beta": 87.52}, "sites": [["Ce", "2e", 0.067, 0.25, 0.159], ["Pu", "2e", 0.561, 0.25, 0.6576], ["Cl", "2e", 0.1758, 0.25, 0.772], ["Cl", "2e", 0.1537, 0.25, 0.3755], ["Cl", "2e", 0.4528, 0.25, 0.1784], ["Cl", "2e", 0.6569, 0.25, 0.4327], ["Cl", "2e", 0.8099, 0.25, 0.9853]], "relaxed_in": "r²SCAN+rVV10", "starting_structure": "a calculated one from the Alexandria database"}, "values": {"electron_mass_mₑ": null, "hole_mass_mₑ": null}, "ground_state": {"method": "r²SCAN+rVV10", "program": "dft", "energy_above_hull_meV_per_atom": 34, "magnetic_order": "ferromagnetic"}, "notes_on_the_results": {"notes": ["Carrier masses, by BoltzTraP2 on the DFT code's bands in r²SCAN+rVV10 without spin–orbit coupling, whose gap is 0.06 eV. They are averaged over the carriers in all of a band edge's valleys at 300 K, with one relaxation time. Below, k is in the reciprocal axes of the conventional cell. The figures in these notes are only a guide, and aren't given as values.", "Electrons, whose edge lies at the zone-boundary point k = (0, 0, 0.5): 5.65 mₑ along b, 15.0 at 18° from c and 87 at 18° from the normal to the bc plane, with a harmonic mean of 11.8. Their density-of-states mass, that of one band with both spins which would hold as many carriers as all their valleys do, is 6.02 mₑ. At the edge's own wavevector, the next band of its spin lies 0.12 eV higher. Among the states within 0.1 eV of the edge, that vertical distance falls to zero. The other spin's edge lies about 0.66 eV higher.", "Holes, whose edge lies at the zone-boundary point k = (0.5, 0, 0): 2.77 mₑ at 9° from a, 3.17 along b and 12.0 at 9° from the normal to the ab plane, with a harmonic mean of 3.95. Their density-of-states mass, that of one band with both spins which would hold as many carriers as all their valleys do, is 2.03 mₑ. At the edge's own wavevector, the next band of its spin lies 0.08 eV lower. Among the states within 0.1 eV of the edge, that vertical distance falls to about 0.01 eV. The other spin's edge lies about 3.75 eV lower.", "With a gap under 0.1 eV the masses are unsure, since a slight error in the levels could close it, or change a light mass greatly.", "The remaining notes are on the crystal's structure and ground state.", "The crystal's strongest bonds, judged by their lengths, formed layers before its relaxation, and now form a three-dimensional network.", "The ground state's moments on plutonium are the spins alone, without the orbital moments that spin–orbit coupling brings. The real moments on plutonium, and their order, may be quite different, or they may vanish."]}, "run_times": {"this_property": ["r²SCAN+rVV10 single point with band energies, 8 runs (14 atoms, 120 k-points, spin-polarised): from 2.9 min (bands at 48 k-points) to 4.9 min (bands at 1 k-point) on 16 vCPUs (Intel Xeon), summing to 32 min.", "BoltzTraP2, band interpolation and Boltzmann transport (14 atoms, 15 bands, 173 irreducible k-points): 6 s on 4 vCPUs (Intel Xeon).", "Together these used 8.4 vCPU-hours."]}}